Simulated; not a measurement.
{"formula": "Ge4Te3Se", "space_group": "R3m", "property": "surface energy and band edges", "of": {"face": "(1 0 -1 1)", "terminations": ["Se, with Te at 0.08 Å beneath it as cut", "Ge, with Ge at 0.11 Å and 2 Te at 0.30 Å beneath it as cut"]}, "method": {"name": "r²SCAN+rVV10 on a slab", "program": "dft"}, "notes": ["The cut breaks 8.5 Ge–Te (2.79 to 3.15 Å) and 2.8 Ge–Se (2.61 Å) bonds per nm², for the two new faces together.", "The slab's two sides differ, so its energy and stress are their means, and any pair of numbers is in the order of the terminations.", "The slab is bare and stoichiometric. A learned potential (PET-OMat) chose its cut.", "The values leave out spin–orbit coupling.", "The remaining notes are on the crystal's structure and ground state.", "The ground state's two gaps alone don't show whether spin–orbit coupling has inverted the bands."], "caution": "Some of these results are doubtful; see the notes after them.", "values": {"mean_surface_energy_J_per_m2": null, "ionisation_energy_eV": null, "electron_affinity_eV": null}, "structure": {"cell": {"a": 8.236, "c": 10.785}, "sites": [["Ge", "3a", 0, 0, 0], ["Ge", "9b", 0.1575, 0.8425, 0.3335], ["Te", "9b", 0.1664, 0.8336, 0.802], ["Se", "3a", 0, 0, 0.4559]], "relaxed_in": "r²SCAN+rVV10", "starting_structure": "an ordered model of a disordered alloy, made by putting other elements into a structure from the Materials Project or the Crystallography Open Database and relaxing it with the learned potential PET-OMat", "slab": {"atoms": 32, "thickness_A": 23.8, "surface_cell": {"a": 5.96, "b": 5.96, "gamma": 92.6}}}, "ground_state": {"method": "r²SCAN+rVV10", "program": "dft", "energy_above_hull_meV_per_atom": 47, "magnetic_order": "none"}, "notes_on_the_results": {"notes": ["As cut, the slab seems to have an electric field inside, from a polar cut or from charge that passes between its sides, and it wasn't relaxed. Another termination of this face needn't have one. Such a field tilts a slab's levels, and makes its energy depend on its thickness. So its figures are unreliable, and none is given as a value.", "The remaining notes are on the crystal's structure and ground state.", "In r²SCAN+rVV10, a gap as narrow as this crystal's is often half the real one, or less."], "on_the_method": {"known_error": "None applies, since it gives no value."}}, "run_times": {"this_property": ["The learned potential PET-OMat, first guess at the structure, which DFT may not use (8 atoms): 7 s on 4 vCPUs (Intel Xeon).", "The learned potential PET-OMat, screening and relaxations of candidate slabs, 5 runs (at most 128 atoms): from 37 s (1 face) to 2.8 min (12 faces) on 16 vCPUs, summing to 6.0 min.", "r²SCAN+rVV10 single point, 26 runs: from 9 s (16 atoms, 96 k-points) to 7.2 min (112 atoms, 24 k-points, cell with vacuum) on 16 vCPUs (AMD EPYC), summing to 34 min.", "r²SCAN+rVV10 single point, 5 runs: from 18 s (8 atoms, 150 k-points) to 31 s (24 atoms, 6 k-points, cell with vacuum) on 4 vCPUs (AMD EPYC), summing to 1.9 min.", "r²SCAN+rVV10 relaxation in a fixed cell, 4 runs (cell with vacuum): from 41 s (24 atoms, 12 k-points, 6 steps) to 5.4 min (112 atoms, 6 k-points, 6 steps) on 16 vCPUs (AMD EPYC), summing to 10 min.", "r²SCAN+rVV10 single point with band energies, 2 runs (cell with vacuum): 1.9 min (40 atoms, 20 k-points, bands at 29 k-points) and 7.0 min (112 atoms, 6 k-points, bands at 14 k-points) on 16 vCPUs (AMD EPYC).", "r²SCAN+rVV10 single point with band energies, 2 runs (8 atoms, bands at 1 k-point): 8 s (108 k-points) and 9 s (80 k-points) on 4 vCPUs (AMD EPYC).", "HSE06 single point with band energies (8 atoms, 80 k-points, bands at 4 k-points): 32 s on 16 vCPUs (AMD EPYC).", "HSE06 single point (24 atoms, 6 k-points, cell with vacuum): 9.0 min on 16 vCPUs (AMD EPYC).", "HSE06 single point (80 atoms, 2 k-points, cell with vacuum): 37 min on 32 vCPUs (Intel Xeon).", "Together these used 38 vCPU-hours.", "These runs were for 8 cuts of its faces together."]}}